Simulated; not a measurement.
{"formula": "Fr2CuMnCl6", "space_group": "I4/mmm", "property": "magnetic ground state among collinear orders", "method": {"name": "r²SCAN+U+rVV10 (U = 1.7 eV on Mn)", "program": "dft", "known_error": "On oxides and halides with a U in our tests, it told rightly whether a magnet has a net moment or is an antiferromagnet in 158 of 184, missed measured ordered moments by 0.3 μB on average, and gave an order to 10 of 11 that really have none."}, "notes": ["The moments are spins alone, and a site's is that within a sphere whose radius is about 0.4 of its atom's shortest bond.", "A label such as Cl2 counts that element's sites, in the structure's order.", "The values with spin–orbit coupling rest on a further run, with no atom moved and the spins started along c. All the others leave it out.", "Nearly all the compounds of Fr from which the hull is built are copies of like elements' compounds, so a missing competing phase is likelier than usual.", "r²SCAN binds monovalent Cu in halides too weakly against divalent Cu and the metal, by 0.3 to 0.5 eV for each Cu atom in our tests against measurement. So it makes the real CuCl, CuBr and CuI unstable, and halides with less Cu too stable."], "caution": "Some of these results are doubtful; see the notes after them.", "structure": {"cell": {"a": 7.013, "c": 10.758}, "sites": [["Fr", "4d", 0, 0.5, 0.25], ["Cu", "2a", 0, 0, 0], ["Mn", "2b", 0, 0, 0.5], ["Cl", "4e", 0, 0, 0.2796], ["Cl", "8h", 0.234, 0.234, 0]], "relaxed_in": "r²SCAN+U+rVV10 (U = 1.7 eV on Mn)", "starting_structure": "a guess, made by putting other elements into another crystal's structure, with its cell estimated from like compounds, by learned potentials and a fit to DFT's volumes"}, "values": {"magnetic_order": "ferrimagnetic", "kind_of_order_is_decided_in_this_method": true, "net_moment_μB_per_formula_unit": 4.0, "magnetisation_T": 0.18, "site_moments_μB": {"Cu": -0.5, "Mn": 4.3, "Cl2": -0.05}, "with_spin_orbit": {"sizes_of_spin_moments_μB": {"Cu": 0.5, "Mn": 4.3}, "net_spin_moment_μB_per_formula_unit": 4.0}, "without_it_on_the_same_k_points": {"sizes_of_spin_moments_μB": {"Cu": 0.5, "Mn": 4.3}, "net_spin_moment_μB_per_formula_unit": 4.0}, "list_of_orders_from_another_structure_or_filling": [{"order": "parallel spins on Mn with Cu opposed", "energy_meV_per_magnetic_atom": 0}, {"order": "spins opposed in half of the Mn–Mn pairs at 7.12 Å and all at 7.19 Å", "energy_meV_per_magnetic_atom": 65}, {"order": "spins opposed in half of the Mn–Mn pairs at 7.12 Å and half at 7.19 Å", "energy_meV_per_magnetic_atom": 90}, {"order": "spins opposed in all of the Mn–Mn pairs at 7.12 Å and none at 7.19 Å", "energy_meV_per_magnetic_atom": 109}]}, "ground_state": {"method": "r²SCAN+U+rVV10", "program": "dft", "energy_above_hull_meV_per_atom": 17}, "notes_on_the_results": {"notes": ["By their coarse meshes of k-points, the list's energies can be several meV off.", "The runs in the list of orders had another structure, spin state or filling of the orbitals than the ground state, so their energies don't measure the coupling of its spins.", "The crystal's relaxation moved far from the starting structure.", "The pairs that Cl bridges at over 140° are Cu–Cl–Mn at 4.96 Å (180°) and 5.38 Å (180°), all opposed.", "This is the lowest state found from eight collinear starts. The list's distances and energies, per Mn, are from rougher runs with fewer k-points, on the structure to which parallel spins first relaxed. With the two compared states relaxed and with the full k-points, the best other state whose large spins aren't parallel lies 3.6 meV per Mn higher. The gap depends on the magnetic order: on the k-points of the final runs in r²SCAN+U+rVV10, an order with opposed spins at +3.6 meV per Mn has a gap about 0.3 eV wider than the given order's. The list leaves out further states, from +131 up. In the list, the states at 0, +90 and +109 are metals.", "Parallel spins gain 131 meV per Mn by a distortion that changes the crystal's symmetry, to which an opposed order led, and the comparison allows for that.", "The crystal has moments on Cu, which has no U, and in our tests on such compounds the gap in r²SCAN+U+rVV10 was typically a third of HSE06's."]}}